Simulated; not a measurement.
{"formula": "In2TeO6", "space_group": "P321", "property": "band gap under pressure", "method": {"name": "r²SCAN, from cells of slightly less and more volume with the shape and atoms relaxed, at 0 K", "program": "dft", "known_error": "In our tests of r²SCAN on nine mostly stiff crystals without moments, the gap's dE/d ln V was on average 1.0 eV from the measured one and its dE/dP 7 meV per GPa, though a soft crystal's error per GPa can be many times that."}, "notes": ["The slopes leave out spin–orbit coupling, which can change them.", "The remaining notes are on the crystal's structure and ground state.", "The gap of an oxide of Zn, Cd, In or tetravalent Sn in r²SCAN is often half the real one."], "structure": {"cell": {"a": 8.923, "c": 4.845}, "sites": [["In", "3e", 0.3698, 0, 0], ["In", "3f", 0.7065, 0, 0.5], ["Te", "1a", 0, 0, 0], ["Te", "2d", "1/3", "2/3", 0.4913], ["O", "6g", 0.0864, 0.2059, 0.2194], ["O", "6g", 0.1285, 0.5887, 0.2677], ["O", "6g", 0.2206, 0.46, 0.7148]], "relaxed_in": "r²SCAN", "starting_structure": "a calculated one from the Materials Project"}, "values": {"gap_slope_with_pressure_meV_per_GPa": 53.1, "gap_slope_with_log_volume_eV": -8.74, "least_direct_gap_slope_with_log_volume_eV": -8.65, "hydrostatic_bulk_modulus_GPa": 165}, "ground_state": {"method": "r²SCAN", "program": "dft", "energy_above_hull_meV_per_atom": 0, "band_gap_eV": 2.05, "band_gap_with_spin_orbit_eV": 2.05, "magnetic_order": "none"}, "notes_on_the_results": {"notes": ["With 2% less and more volume (steps of 0.02 in ln V), and the shape and atoms relaxed, the pressure changes by +3.45 and −3.14 GPa, which is a bulk modulus of 165 GPa. Each 1% of volume changes a by 0.28% and c by 0.44%.", "The r²SCAN gap changes by +176 meV when squeezed and by −174 meV when stretched, so dE/d ln V is −8.74 eV and dE/dP is 53.1 meV per GPa.", "The least direct gap changes by +174 meV when squeezed and by −172 meV when stretched, so its dE/d ln V is −8.65 eV and its dE/dP is 52.5 meV per GPa.", "The remaining notes are on the crystal's structure and ground state.", "An estimate puts this formula's other structure higher. It rests on a stored DFT result in the DFT code's r²SCAN+rVV10, shifted by a fit to the scale of the DFT code's r²SCAN. Only the shift depends on a structure that a learned potential relaxed."]}, "run_times": {"this_property": ["r²SCAN relaxation in a fixed cell, 5 runs (27 atoms, 144 k-points): from 17 s (2 steps) to 31 s (4 steps) on 16 vCPUs (AMD EPYC), summing to 2.0 min.", "r²SCAN single point with band energies, 3 runs (27 atoms, 36 k-points, bands at 16 k-points): 15 to 25 s each on 4 vCPUs (AMD EPYC), summing to 56 s.", "Together these used 36 vCPU-minutes."]}}